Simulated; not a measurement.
{"formula": "Sc3Ni2Si3", "space_group": "Cmcm", "property": "phonon spectrum", "method": {"name": "harmonic phonons by finite displacements in r²SCAN", "program": "The DFT code for the forces and phonopy 4.13 for the interpolation, with our own scripts for the force constants and sums", "known_error": "In our tests on crystals that r²SCAN makes metals without moments, the entropy at 298 K was typically 2% from the measured one and at worst 13% too low (13 crystals), the highest optical frequency at Γ, without any longitudinal shift, typically 4% and at worst 14% (14), and the zone's boundary wasn't tested."}, "notes": ["The force constants are from frozen waves at 14 distinct wavevectors, on a superlattice that is at least 15 Å across.", "The k-mesh stands for a supercell 47 Å across, and not the 48 or more that we aim at in a metal, to keep within our limits on one calculation's memory and time.", "The electrons are smeared by 0.15 eV, which weakens any anomaly that comes from the Fermi surface.", "The sums over the modes are given whether or not the crystal survives to each temperature, and leave out anharmonicity, thermal expansion and the electrons' part.", "The k-points can move a metal's low modes far: in our tests a denser mesh raised one by half in one metal, and made a large imaginary one real in another.", "An instability that the Fermi surface causes between the calculated wavevectors could be missed, as could a weak one to a uniform strain.", "The Debye temperature is that of a Debye spectrum with the same mean frequency, and can lie far from the usual one, which rests on the sound waves.", "The dispersion's lines are in the reciprocal axes of the conventional cell, and run from Γ up to the wave that doubles the primitive cell. A point with * is interpolated, which is least sure for the lowest branches, and can make a real mode imaginary.", "Wavevectors q are in the reciprocal axes of the conventional cell. After ≡ comes the shortest equivalent one."], "values": {"has_imaginary_modes": false, "highest_frequency_cm-1": 398, "optical_frequencies_at_gamma_cm-1": [88, 93, 94, 107, 108, 140, 144, 147, 157, 162, 162, 177, 181, 182, 194, 202, 207, 208, 213, 217, 218, 223, 223, 224, 227, 229, 252, 253, 255, 291, 294, 313, 327, 327, 329, 334, 335, 340, 344, 359, 371, 373, 374, 389, 390], "frequencies_at_zone_boundary_cm-1": {"q = (0, 0, 1/2)": [54, 54, 55, 55, 82, 82, 119, 119, 131, 131, 148, 148, 159, 159, 176, 176, 197, 197, 202, 202, 212, 212, 214, 214, 225, 225, 226, 226, 243, 243, 255, 255, 289, 289, 324, 324, 326, 326, 331, 331, 342, 342, 367, 367, 374, 374, 390, 390], "q = (1, 0, 0) ≡ (0, 1, 0)": [70, 107, 110, 111, 119, 126, 135, 141, 145, 151, 155, 167, 168, 168, 176, 185, 190, 191, 195, 195, 200, 202, 207, 214, 215, 220, 230, 232, 242, 248, 263, 270, 275, 285, 308, 315, 320, 325, 328, 335, 350, 356, 360, 374, 375, 376, 386, 388], "q = (1, 0, 1/2) ≡ (0, 1, 1/2)": [84, 84, 115, 115, 132, 132, 133, 133, 142, 142, 164, 164, 165, 165, 181, 181, 189, 189, 197, 197, 204, 204, 211, 211, 224, 224, 226, 226, 246, 246, 260, 260, 282, 282, 312, 312, 327, 327, 328, 328, 350, 350, 370, 370, 376, 376, 387, 387], "q = (1/2, 1/2, 0)": [105, 108, 122, 131, 134, 140, 156, 161, 161, 163, 171, 179, 182, 184, 185, 188, 190, 195, 197, 201, 203, 206, 208, 215, 216, 217, 218, 226, 231, 235, 265, 270, 270, 288, 310, 318, 327, 335, 337, 340, 342, 350, 371, 376, 378, 378, 393, 398], "q = (1/2, 1/2, 1/2)": [111, 111, 127, 127, 131, 131, 157, 157, 171, 171, 174, 174, 180, 180, 185, 185, 191, 191, 200, 200, 204, 204, 207, 207, 216, 216, 228, 228, 235, 235, 266, 266, 278, 278, 316, 316, 328, 328, 341, 341, 345, 345, 375, 375, 377, 377, 395, 395]}, "dispersion_cm-1": {"(ζ, 0, 0)": {"ζ = 0": [0, 0, 0, 88, 93, 94, 107, 108, 140, 144, 147, 157, 162, 163, 177, 181, 182, 194, 202, 207, 208, 213, 217, 218, 223, 223, 224, 227, 229, 252, 253, 255, 291, 294, 313, 327, 327, 329, 333, 335, 340, 345, 359, 371, 373, 374, 389, 390], "ζ = 1/2": [101, 110, 129, 130, 135, 139, 159, 159, 162, 164, 170, 170, 178, 179, 184, 185, 189, 195, 200, 201, 205, 205, 208, 215, 217, 218, 221, 224, 228, 236, 265, 269, 271, 289, 309, 319, 328, 335, 336, 339, 343, 350, 370, 377, 378, 379, 393, 395], "ζ = 1": [70, 107, 110, 111, 119, 126, 135, 141, 145, 151, 155, 167, 168, 168, 176, 185, 190, 191, 195, 195, 200, 202, 207, 214, 215, 220, 230, 232, 242, 248, 263, 270, 275, 285, 308, 315, 320, 325, 328, 335, 350, 356, 360, 374, 375, 376, 386, 388]}, "(0, ζ, 0)": {"ζ = 0": [0, 0, 0, 88, 93, 94, 107, 108, 140, 144, 147, 157, 162, 163, 177, 181, 182, 194, 202, 207, 208, 213, 217, 218, 223, 223, 224, 227, 229, 252, 253, 255, 291, 294, 313, 327, 327, 329, 333, 335, 340, 345, 359, 371, 373, 374, 389, 390], "ζ = 1/2": [64, 71, 76, 105, 107, 121, 122, 126, 131, 141, 154, 159, 162, 165, 176, 184, 184, 198, 202, 204, 204, 210, 211, 215, 219, 225, 228, 229, 230, 246, 252, 261, 283, 291, 316, 322, 322, 327, 331, 334, 344, 352, 361, 373, 374, 375, 388, 388], "ζ = 1": [70, 107, 110, 111, 119, 126, 135, 141, 145, 151, 155, 167, 168, 168, 176, 185, 190, 191, 195, 195, 200, 202, 207, 214, 215, 220, 230, 232, 242, 248, 263, 270, 275, 285, 308, 315, 320, 325, 328, 335, 350, 356, 360, 374, 375, 376, 386, 388]}, "(0, 0, ζ)": {"ζ = 0": [0, 0, 0, 88, 93, 94, 107, 108, 140, 144, 147, 157, 162, 163, 177, 181, 182, 194, 202, 207, 208, 213, 217, 218, 223, 223, 224, 227, 229, 252, 253, 255, 291, 294, 313, 327, 327, 329, 333, 335, 340, 345, 359, 371, 373, 374, 389, 390], "ζ = 1/4*": [27, 28, 45, 78, 79, 91, 115, 120, 135, 138, 143, 156, 157, 161, 173, 179, 194, 195, 201, 206, 209, 214, 216, 216, 223, 224, 224, 228, 234, 250, 253, 255, 290, 291, 317, 326, 327, 329, 331, 333, 341, 344, 362, 370, 373, 374, 389, 390], "ζ = 1/2": [54, 54, 55, 55, 82, 82, 119, 119, 131, 131, 148, 148, 159, 159, 176, 176, 197, 197, 202, 202, 212, 212, 214, 214, 225, 225, 226, 226, 243, 243, 255, 255, 289, 289, 324, 324, 326, 326, 331, 331, 342, 342, 367, 367, 374, 374, 390, 390]}}, "density_of_states": {"bin_width_cm-1": 20, "percent_of_modes": [0, 0, 0, 1, 2, 4, 7, 6, 9, 11, 13, 7, 4, 4, 3, 3, 9, 4, 8, 5]}, "mean_frequency_cm-1": 235, "mean_frequency_by_element_cm-1": {"Sc": 209, "Ni": 178, "Si": 298}, "debye_temperature_of_the_mean_frequency_K": 451, "widest_gap_cm-1": 14, "branch_groups": [{"branches": 34, "range_cm-1": [0, 294], "kinetic_energy_percent": {"Sc": 48, "Ni": 32, "Si": 20}}, {"branches": 14, "range_cm-1": [308, 398], "kinetic_energy_percent": {"Si": 81, "Sc": 12}}], "zero_point_energy_meV_per_atom": 43.7, "vibrational_free_energy_meV_per_atom": {"50 K": 44, "100 K": 42, "200 K": 30, "298 K": 8, "600 K": -99, "1000 K": -299}, "vibrational_entropy_J_per_K_mol_atoms": {"50 K": 1.1, "100 K": 5.9, "200 K": 16.8, "298 K": 25.2, "600 K": 41.6, "1000 K": 54.1}, "isochoric_heat_capacity_J_per_K_mol_atoms": {"50 K": 3.3, "100 K": 11.3, "200 K": 19.5, "298 K": 22.2, "600 K": 24.2, "1000 K": 24.7}, "isochoric_specific_heat_at_298_K_J_per_g_K": 0.528, "mean_on_site_force_constant_N_per_m": {"Sc": 125, "Ni": 127, "Si": 159}, "rms_displacement_along_one_axis_at_298_K_Å": {"Sc": 0.073, "Ni": 0.079, "Si": 0.073}, "rms_displacement_along_one_axis_at_0_K_Å": {"Sc": 0.044, "Ni": 0.043, "Si": 0.048}, "rms_displacement_by_axis_at_298_K_Å": {"Sc": {"a": 0.076, "b": 0.072, "c": 0.069}, "Ni": {"a": 0.07, "b": 0.077, "c": 0.089}, "Si": {"a": 0.067, "b": 0.08, "c": 0.073}}}, "structure": {"cell": {"a": 3.967, "b": 9.63, "c": 13.076}, "sites": [["Sc", "4c", 0, 0.1379, 0.25], ["Sc", "8f", 0, 0.4159, 0.111], ["Ni", "8f", 0, 0.2926, 0.5963], ["Si", "4c", 0, 0.8387, 0.25], ["Si", "8f", 0, 0.1175, 0.0389]], "relaxed_in": "r²SCAN", "starting_structure": "a measured one from the Crystallography Open Database"}, "ground_state": {"method": "r²SCAN", "program": "dft", "energy_above_hull_meV_per_atom": 0, "magnetic_order": "none"}, "notes_on_the_results": {"notes": ["The zone's boundary is listed only where a wave doubles the cell. The softest mode there has 39% of its kinetic energy on Ni, 37% on Sc and 24% on Si, and moves the atoms mostly along a."]}, "run_times": {"this_property": ["r²SCAN single point, 145 runs: from 21 s (16 atoms, 384 k-points) to 6.6 min (64 atoms, 96 k-points) on 16 vCPUs, summing to 7.2 h.", "phonopy, phonon spectrum and thermal properties from given force constants (16 atoms): 2 s on 4 vCPUs (AMD EPYC).", "phonopy, phonon density of states from given force constants (16 atoms): 1 s on 4 vCPUs (AMD EPYC).", "phonopy, phonon dispersion from given force constants (16 atoms): 1 s on 4 vCPUs (AMD EPYC).", "Together these used 116 vCPU-hours."]}}